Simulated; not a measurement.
{"formula": "BaGe(AsO4)2", "space_group": "C2/m", "property": "effective masses", "method": {"name": "r²SCAN without spin–orbit coupling or phonons, as the bare bands' conductivity masses, averaged over each edge's carriers at 300 K", "program": "The DFT code and BoltzTraP2 26.3.1", "known_error": "In our tests against HSE06 with spin–orbit coupling, r²SCAN's mean masses were 8% off for the electrons of 12 semiconductors and 13% off for the holes of nine, which were mostly too light."}, "notes": ["A carrier's mass is the harmonic mean over directions.", "The distance to the next band is the least at one k-point, among the states within 0.1 eV of the edge.", "Coordinates of k are in the reciprocal axes of the conventional cell.", "The remaining notes are on the crystal's structure and ground state.", "The gap in r²SCAN is typically 20 to 30% too narrow, by our tests."], "structure": {"cell": {"a": 8.107, "b": 5.324, "c": 7.814, "beta": 94.98}, "sites": [["Ba", "2a", 0, 0, 0], ["Ge", "2c", 0, 0, 0.5], ["As", "4i", 0.3712, 0, 0.6936], ["O", "4i", 0.2284, 0, 0.5246], ["O", "4i", 0.3149, 0, 0.8929], ["O", "8j", 0.0047, 0.2426, 0.3223]], "relaxed_in": "r²SCAN", "starting_structure": "a calculated one from the Materials Project"}, "values": {"electron_mass_mₑ": 0.48, "electron_masses_by_direction_mₑ": {"along b": 0.38, "at 2° from a": 0.53, "at 2° from the normal to the ab plane": 0.58}, "electron_density_of_states_mass_mₑ": 0.48, "effective_density_of_conduction_states_at_300_K_per_cm3": 8.3e+18, "conduction_bottom_at": "Γ", "distance_to_the_next_conduction_band_eV": 1.97, "hole_mass_mₑ": 2.6, "hole_masses_by_direction_mₑ": {"along b": 1.2, "at 13° from [10−1]": 3.5, "at 11° from [101]": 40}, "hole_density_of_states_mass_mₑ": 5.1, "effective_density_of_valence_states_at_300_K_per_cm3": 2.9e+20, "valence_top_at": "zone-boundary point k = (1, 0, 0)", "distance_to_the_next_valence_band_eV": 0.04}, "ground_state": {"method": "r²SCAN", "program": "dft", "energy_above_hull_meV_per_atom": 0, "magnetic_order": "none"}, "run_times": {"this_property": ["r²SCAN single point with band energies, 5 runs (12 atoms, 63 k-points): from 10 s (bands at 101 k-points) to 16 s (bands at 320 k-points) on 16 vCPUs (AMD EPYC), summing to 71 s.", "BoltzTraP2, band interpolation and Boltzmann transport (12 atoms, 4 bands, 610 irreducible k-points): 12 s on 4 vCPUs (Intel Xeon).", "Together these used 20 vCPU-minutes."]}}